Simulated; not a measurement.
{"material": "HfO2 with La on 12.5% of the cation sites and Mo on 6.25% of the cation sites, stress-free", "wanted": "its permittivity, stiffness and piezoelectric constants", "series": ["Fluorite oxides with 4 La on cation sites and 2 Mo on cation sites, in a cell of 32 formula units, stress-free: the host changes", "HfO2 with 4 X on cation sites and 2 Mo on cation sites, in a cell of 32 formula units, stress-free: the element X changes", "HfO2 with 2n La on cation sites and n Mo on cation sites, in a cell of 32 formula units, stress-free: the number n changes"], "method": "Plane-wave PAW DFT in our DFT code, at 0 K, in a neutral periodic cell of 32 formula units, Hf26La4Mo2O64, with a smooth cutoff centred at 570 eV (510 in HSE06). Structures were searched with the learned potential PET-MAD, and relaxed on the forces of r²SCAN+rVV10. The cations are in one fixed quasi-random arrangement. The search for the tetragonal phase leans against forms in which Hf and Zr lose their eighth bond, so such a form can lie lower. The cell's edges are relaxed and its angles held, but for the monoclinic one. Values in r²SCAN, PBEsol, LDA and HSE06 are each relaxed again in that functional, on its own lattice. Gaps are between the last filled and the first empty level on four k-points that include Γ, after a search for lower electronic states. Optical permittivities and Born charges are by perturbation theory, on k-points that our DFT code refines. The ions' harmonic response, the stiffness and the Berry phases are by finite differences on the k-point (¼, ¼, ¼), and in HSE06 on those four points.", "definitions": "Permittivities are relative and at fixed strain, stiffnesses are at fixed field, and piezoelectric constants are the proper ones. All are those of one domain, with no part from moving walls, hopping defects or a change of phase. Axes 1, 2 and 3 are x, y and z, which lie along or near each cell's a, b and c. In the polar phase a is the long axis, and c points along the polarisation as counted from the fluorite structure. The tetragonal phase has a cell like the fluorite's, and its fourfold axis is that of its largest shift, which is usually a. d33f is along c, with the plane across it clamped. A mean is a third of the trace. The effective polar frequency is that at which one vibration with all the Born charges' strength would give the ions' part of the permittivity. The shifts are means along axis 3, for a field or a strain along it, and linearity is tested only there. Coordinations are Hoppe's effective ones.", "known_errors": ["Mean errors of r²SCAN+rVV10 against measurements at room temperature, with marks that were set beforehand: monoclinic and polar fluorites' static permittivity, 17% on 4 values (mark 25%); bulk yttria-stabilised zirconia's static permittivity, 21% on 4 values (mark 20%) and 44% on 1 change with doping, which misses; doped tetragonal and cubic films' static permittivity, 41% on 6 values (mark 25%), which misses; yttria-stabilised zirconia's optical permittivity, 9% on 1 value (mark 10%).", "For HfO2 and its alloys alone, the sizes were off by these amounts: static permittivity −31 to +145% (8 values).", "For ZrO2 and its alloys alone, the sizes were off by these amounts: static permittivity −11 to +27% (6 values); optical permittivity +9% (1 value).", "Laboratories differ by up to about half on these permittivities. Stiffnesses, piezoelectric constants, strained films and uncompensated vacancies weren't checked against measurements.", "Against denser k-meshes, in one or two doped cells, the semilocal permittivities, stiffnesses and e33 moved by 0.2% at most, and the shears' e by under 2%, but the one k-point splits tetragonal HfO2's two equal principal values by up to 6%.", "In 16 polar cells VASP, along our DFT code's patterns of shifts, differed on average by 2.9% in the ions' part of ε33, 3.7% in e33 and 0.6% in C33.", "In 3 doped hafnias, the standard deviation between two or three quasi-random arrangements was 0 to 2% in the monoclinic phase's mean static permittivity, 1 to 5% in the polar one's, 18 to 39% in the tetragonal one's and 7 to 43% in e33.", "In 5 doped zirconias, the standard deviation between two or three quasi-random arrangements was 0 to 1% in the monoclinic phase's mean static permittivity, 1 to 10% in the polar one's, 2 to 7% in the tetragonal one's and 3 to 32% in e33."], "doubts": ["Some of these results are doubtful; see the notes after them."], "phases": {"polar orthorhombic (Pca2₁)": {"mean_static_permittivity": {"r²SCAN+rVV10": 25.5, "r²SCAN": 26.7, "PBEsol": 26.9, "LDA": 25.7, "HSE06": 27.0}, "static_permittivity_11_22_33": {"r²SCAN+rVV10": [20.5, 28.8, 27.0], "r²SCAN": [20.9, 31.1, 28.0], "PBEsol": [21.9, 31.0, 27.9], "LDA": [21.1, 29.1, 26.8], "HSE06": [20.3, 31.0, 29.8]}, "mean_optical_permittivity": {"r²SCAN+rVV10": 4.9, "r²SCAN": 4.85, "PBEsol": 5.34, "LDA": 5.4, "HSE06": 4.48}, "e33_C_per_m2": {"r²SCAN+rVV10": -1.78, "r²SCAN": -1.76, "PBEsol": -1.63, "LDA": -1.77, "HSE06": -2.36}, "e31_C_per_m2": {"r²SCAN+rVV10": -2.3, "r²SCAN": -2.84, "PBEsol": -2.14, "LDA": -1.65, "HSE06": -4.1}, "e32_C_per_m2": {"r²SCAN+rVV10": -1.4, "r²SCAN": -1.45, "PBEsol": -1.3, "LDA": -1.21, "HSE06": -1.97}, "e15_C_per_m2": {"r²SCAN+rVV10": -0.25, "r²SCAN": -0.36, "PBEsol": -0.23, "LDA": -0.11, "HSE06": -0.56}, "e24_C_per_m2": {"r²SCAN+rVV10": 0.63, "r²SCAN": 0.53, "PBEsol": 0.64, "LDA": 0.76, "HSE06": 0.21}, "d33_pm_per_V": {"r²SCAN+rVV10": -3.4, "r²SCAN": -3.2, "PBEsol": -3.1, "LDA": -4.1, "HSE06": -15.8}, "d31_pm_per_V": {"r²SCAN+rVV10": -7.4, "r²SCAN": -13.0, "PBEsol": -7.0, "LDA": -3.5, "HSE06": -102.6}, "d32_pm_per_V": {"r²SCAN+rVV10": -0.2, "r²SCAN": 0.6, "PBEsol": -0.2, "LDA": -0.3, "HSE06": 1.1}, "d15_pm_per_V": {"r²SCAN+rVV10": -4.0, "r²SCAN": -7.4, "PBEsol": -3.8, "LDA": -1.3, "HSE06": -59.0}, "d24_pm_per_V": {"r²SCAN+rVV10": 8.2, "r²SCAN": 7.1, "PBEsol": 9.1, "LDA": 10.3, "HSE06": 8.2}, "d33f_pm_per_V": {"r²SCAN+rVV10": -5.43, "r²SCAN": -5.55, "PBEsol": -5.09, "LDA": -5.29, "HSE06": -9.66}, "C11_C22_C33_GPa": {"r²SCAN+rVV10": [276, 343, 342], "r²SCAN": [226, 334, 334], "PBEsol": [269, 330, 332], "LDA": [318, 349, 350], "HSE06": [136, 314, 313]}, "C23_C13_C12_GPa": {"r²SCAN+rVV10": [126, 92, 119], "r²SCAN": [120, 70, 100], "PBEsol": [124, 93, 116], "LDA": [137, 116, 137], "HSE06": [100, 23, 57]}, "C44_C55_C66_GPa": {"r²SCAN+rVV10": [77, 64, 99], "r²SCAN": [75, 53, 92], "PBEsol": [72, 59, 94], "LDA": [77, 68, 102], "HSE06": [70, 37, 87]}, "Hill_bulk_and_shear_moduli_GPa": {"r²SCAN+rVV10": [179, 87], "r²SCAN": [157, 80], "PBEsol": [175, 82], "LDA": [199, 89], "HSE06": [82, 57]}, "gap_eV": {"r²SCAN+rVV10": 2.08, "r²SCAN": 2.13, "PBEsol": 1.84, "LDA": 1.81, "HSE06": 3.33}, "lattice_constants_A": {"r²SCAN+rVV10": [5.326, 5.106, 5.123], "r²SCAN": [5.354, 5.118, 5.139], "PBEsol": [5.316, 5.102, 5.12], "LDA": [5.259, 5.06, 5.076], "HSE06": [5.363, 5.118, 5.14]}, "what_explains_them_in_r²SCAN+rVV10": {"volume_per_cation_site_A3": 34.82, "density_g_per_cm3": 9.556, "by_element": {"La": {"coordination": 6.8, "bond_A": 2.38, "bader_charge_e": 2.15, "mean_born_charge_e": 4.36, "shift_against_O_pm_per_MV_per_cm": 1.29, "shift_against_O_pm_per_percent_of_strain": -2.42}, "Hf": {"coordination": 6.5, "bond_A": 2.13, "bader_charge_e": 2.72, "mean_born_charge_e": 5.25, "shift_against_O_pm_per_MV_per_cm": 0.94, "shift_against_O_pm_per_percent_of_strain": -1.11}, "Mo": {"coordination": 4.9, "bond_A": 1.887, "bader_charge_e": 2.83, "mean_born_charge_e": 6.04, "shift_against_O_pm_per_MV_per_cm": 0.8, "shift_against_O_pm_per_percent_of_strain": -1.22}, "O": {"coordination": 3.1, "bond_A": 2.115, "bader_charge_e": -1.33, "mean_born_charge_e": -2.59}}, "largest_shear_stress_that_the_held_shape_leaves_GPa": 0.7, "anions'_mean_polar_shift_A": 0.252, "effective_polar_frequency_per_cm": 274, "ions'_part_of_the_permittivity_33": {"linear": 22.1, "between fields of ±1 MV/cm": 22.2}, "with_the_ions_clamped": {"e33_C_per_m2": 0.57, "C33_GPa": 425}, "ions'_part_of_e33_C_per_m2": {"linear": -2.35, "between strains of ±0.5%": -2.35}}}, "tetragonal (P4₂/nmc)": {"mean_static_permittivity": {"r²SCAN+rVV10": 33.1, "r²SCAN": 32.7, "PBEsol": 34.4, "LDA": 35.1, "HSE06": 31.2}, "static_permittivity's_principal_values": {"r²SCAN+rVV10": [22.4, 33.3, 43.7], "r²SCAN": [22.1, 35.6, 40.3], "PBEsol": [25.1, 34.0, 44.1], "LDA": [24.6, 33.7, 47.0], "HSE06": [21.3, 34.4, 37.9]}, "mean_optical_permittivity": {"r²SCAN+rVV10": 4.81, "r²SCAN": 4.77, "PBEsol": 5.24, "LDA": 5.31, "HSE06": 4.44}, "Hill_bulk_and_shear_moduli_GPa": {"r²SCAN+rVV10": [187, 60]}, "gap_eV": {"r²SCAN+rVV10": 2.61, "r²SCAN": 2.65, "PBEsol": 2.28, "LDA": 2.21, "HSE06": 3.9}, "lattice_constants_A": {"r²SCAN+rVV10": [5.307, 5.135, 5.131], "r²SCAN": [5.337, 5.145, 5.144], "PBEsol": [5.294, 5.133, 5.127], "LDA": [5.227, 5.095, 5.084], "HSE06": [5.334, 5.143, 5.145]}, "share_of_Hf_and_Zr_with_eight_bonds_of_those_that_vacancies_allow": {"r²SCAN+rVV10": 0.31, "r²SCAN": 0.31, "PBEsol": 0.35, "LDA": 0.38, "HSE06": 0.27}, "what_explains_them_in_r²SCAN+rVV10": {"volume_per_cation_site_A3": 34.96, "density_g_per_cm3": 9.518, "by_element": {"La": {"coordination": 7.6, "bond_A": 2.425, "bader_charge_e": 2.16, "mean_born_charge_e": 4.28, "shift_against_O_pm_per_MV_per_cm": 1.1}, "Hf": {"coordination": 6.4, "bond_A": 2.129, "bader_charge_e": 2.73, "mean_born_charge_e": 5.26, "shift_against_O_pm_per_MV_per_cm": 1.39}, "Mo": {"coordination": 4.6, "bond_A": 1.838, "bader_charge_e": 2.85, "mean_born_charge_e": 6.16, "shift_against_O_pm_per_MV_per_cm": 1.06}, "O": {"coordination": 3.0, "bond_A": 2.11, "bader_charge_e": -1.33, "mean_born_charge_e": -2.6}}, "largest_shear_stress_that_the_held_shape_leaves_GPa": 1.3, "anions'_mean_tetragonal_shift_along_a_b_c_A": [0.3, 0.06, 0.03], "effective_polar_frequency_per_cm": 233, "ions'_part_of_the_permittivity_33": {"linear": 30.3, "between fields of ±1 MV/cm": 30.8}}}, "monoclinic (P2₁/c)": {"mean_static_permittivity": {"r²SCAN+rVV10": 28.5, "r²SCAN": 26.2, "PBEsol": 28.1, "LDA": 24.0, "HSE06": 25.1}, "static_permittivity's_principal_values": {"r²SCAN+rVV10": [18.2, 29.1, 38.2], "r²SCAN": [18.4, 28.6, 31.6], "PBEsol": [19.2, 31.1, 33.9], "LDA": [18.1, 26.5, 27.5], "HSE06": [17.9, 27.3, 30.1]}, "mean_optical_permittivity": {"r²SCAN+rVV10": 4.73, "r²SCAN": 4.68, "PBEsol": 5.16, "LDA": 5.25, "HSE06": 4.34}, "Hill_bulk_and_shear_moduli_GPa": {"r²SCAN+rVV10": [159, 65]}, "gap_eV": {"r²SCAN+rVV10": 2.29, "r²SCAN": 2.31, "PBEsol": 2.04, "LDA": 1.89, "HSE06": 3.49}, "lattice_constants_A": {"r²SCAN+rVV10": [5.467, 5.191, 5.133], "r²SCAN": [5.497, 5.209, 5.146], "PBEsol": [5.446, 5.188, 5.152], "LDA": [5.358, 5.142, 5.132], "HSE06": [5.499, 5.212, 5.147]}, "what_explains_them_in_r²SCAN+rVV10": {"angles_deg": [90.0, 90.0, 96.4], "volume_per_cation_site_A3": 36.19, "density_g_per_cm3": 9.194, "by_element": {"La": {"coordination": 6.8, "bond_A": 2.396, "bader_charge_e": 2.16, "mean_born_charge_e": 4.3, "shift_against_O_pm_per_MV_per_cm": 1.26}, "Hf": {"coordination": 6.1, "bond_A": 2.109, "bader_charge_e": 2.72, "mean_born_charge_e": 5.24, "shift_against_O_pm_per_MV_per_cm": 1.12}, "Mo": {"coordination": 5.3, "bond_A": 1.892, "bader_charge_e": 2.89, "mean_born_charge_e": 6.85, "shift_against_O_pm_per_MV_per_cm": 1.12}, "O": {"coordination": 2.9, "bond_A": 2.096, "bader_charge_e": -1.33, "mean_born_charge_e": -2.61}}, "largest_shear_stress_that_the_held_shape_leaves_GPa": 1.2, "effective_polar_frequency_per_cm": 256, "ions'_part_of_the_permittivity_33": {"linear": 26.3, "between fields of ±1 MV/cm": 26.2}}}}, "changes": {"from": "HfO2, stress-free", "the polar phase's mean static permittivity": {"r²SCAN+rVV10": 4.6, "r²SCAN": 5.1, "PBEsol": 4.6, "LDA": 4.6, "HSE06": 6.2, "methods_agree_on_the_sign": "yes"}, "the polar phase's e33, in C/m²": {"r²SCAN+rVV10": -0.38, "r²SCAN": -0.49, "PBEsol": -0.29, "LDA": -0.3, "HSE06": -1.06, "methods_agree_on_the_sign": "yes"}, "the polar phase's d33 with its plane clamped, in pm/V": {"r²SCAN+rVV10": -2.01, "r²SCAN": -2.45, "PBEsol": -1.67, "LDA": -1.65, "HSE06": -6.55, "methods_agree_on_the_sign": "yes"}, "the tetragonal phase's mean static permittivity": {"r²SCAN+rVV10": -46.5, "r²SCAN": -89.4, "PBEsol": -51.0, "LDA": -21.1, "HSE06": -50.1, "methods_agree_on_the_sign": "yes"}, "the monoclinic phase's mean static permittivity": {"r²SCAN+rVV10": 11.2, "r²SCAN": 8.6, "PBEsol": 9.9, "LDA": 6.5, "HSE06": 8.1, "methods_agree_on_the_sign": "yes"}}, "r²SCAN+rVV10_structure_of_the_polar_phase": {"cell_A": [[10.651, 0.0, 0.0], [0.0, 10.211, 0.0], [0.0, 0.0, 10.245]], "fractional_positions": {"La": "0.9883 0.0011 0.0056; 0.4982 0.5011 0.4897; 0.5074 0.2459 0.2470; 0.2601 0.4977 0.7492", "Hf": "0.9882 0.9902 0.4959; 0.0142 0.7576 0.7487; 0.0100 0.7528 0.2495; 0.9834 0.4934 0.0027; 0.9858 0.4825 0.5007; 0.0216 0.2546 0.7423; 0.0195 0.2582 0.2540; 0.7743 0.9987 0.7420; 0.7652 0.9894 0.2533; 0.7380 0.7573 0.0098; 0.7394 0.7625 0.5002; 0.7696 0.4852 0.2533; 0.7269 0.2580 0.9959; 0.7402 0.2540 0.5012; 0.4732 0.9929 0.9982; 0.4910 0.9969 0.5033; 0.5141 0.7610 0.2459; 0.4873 0.4925 0.0085; 0.5128 0.2552 0.7549; 0.2596 0.9939 0.7493; 0.2650 0.9829 0.2577; 0.2290 0.7596 0.0001; 0.2222 0.7513 0.4901; 0.2611 0.4922 0.2463; 0.2350 0.2658 0.0035; 0.2398 0.2526 0.5006", "Mo": "0.7673 0.4899 0.7547; 0.5125 0.7728 0.7457", "O": "0.8511 0.8491 0.8660; 0.8892 0.8559 0.6199; 0.8634 0.8559 0.3775; 0.8702 0.8436 0.1335; 0.9319 0.5801 0.8135; 0.8089 0.5856 0.5902; 0.9231 0.5930 0.3344; 0.8193 0.5925 0.0765; 0.8482 0.3690 0.8706; 0.8887 0.3560 0.6284; 0.8738 0.3495 0.3777; 0.8878 0.3595 0.1255; 0.9240 0.1043 0.8105; 0.8263 0.0889 0.5693; 0.9381 0.0863 0.3187; 0.8026 0.1067 0.0911; 0.6009 0.8676 0.8707; 0.6403 0.9030 0.6276; 0.6145 0.8795 0.3816; 0.6307 0.9007 0.1227; 0.7015 0.6302 0.8290; 0.5800 0.6807 0.6106; 0.6728 0.6451 0.3427; 0.5747 0.6616 0.0736; 0.6137 0.4015 0.8693; 0.6570 0.3889 0.6411; 0.6444 0.3830 0.3731; 0.6377 0.4003 0.1163; 0.6822 0.1546 0.8169; 0.5698 0.1636 0.5721; 0.6863 0.1343 0.3474; 0.5638 0.1613 0.0375; 0.3563 0.8627 0.8781; 0.4012 0.8619 0.6417; 0.3610 0.8410 0.3829; 0.3848 0.8576 0.1283; 0.4571 0.6303 0.8273; 0.3260 0.6158 0.5676; 0.4265 0.5926 0.2853; 0.3180 0.5951 0.0489; 0.3816 0.3542 0.8818; 0.3857 0.3347 0.6241; 0.3474 0.3639 0.3743; 0.3715 0.3698 0.1190; 0.4303 0.0861 0.8180; 0.3198 0.0799 0.5697; 0.4301 0.0613 0.3306; 0.3231 0.0962 0.0825; 0.1173 0.8944 0.8615; 0.1391 0.8835 0.6207; 0.1091 0.8884 0.3722; 0.1418 0.8806 0.1347; 0.1604 0.6650 0.8405; 0.0655 0.6462 0.5800; 0.1705 0.6522 0.3231; 0.0605 0.6592 0.0769; 0.0996 0.3772 0.8826; 0.1287 0.3792 0.6136; 0.1121 0.3923 0.3726; 0.1318 0.4079 0.1227; 0.1843 0.1566 0.8290; 0.0765 0.1445 0.5791; 0.1851 0.1514 0.3296; 0.0850 0.1758 0.0890"}}, "notes_on_the_results": {"doubts": ["The polar phase's softest strain has a modulus of 62 GPa in r²SCAN+rVV10, 50 GPa in r²SCAN, 57 GPa in PBEsol, 65 GPa in LDA and 11 GPa in HSE06, so the constants d that involve it are uncertain.", "In every method the tetragonal cell has distorted with the cell's own period, and only 27 to 38% of the Hf and Zr that could have eight bonds keep them. That can halve its permittivity.", "In every method the monoclinic cell lies 26 to 38% of the way from the pure phase to the tetragonal phase, so its permittivity can be far from an undistorted one's."]}, "run_times": ["one phase's search with PET-MAD, and its r²SCAN+rVV10 relaxations in our DFT code, 6 runs (96 atoms): 244 to 817 s each on 8 vCPUs (AMD EPYC, Intel Xeon).", "r²SCAN+rVV10 relaxations and responses to fields and strains, for 3 phases, in our DFT code (96 atoms): 6,638 s on 16 vCPUs (Intel Xeon).", "the phases relaxed again in r²SCAN, in our DFT code, with steps from PET-MAD (96 atoms): 343 s on 8 vCPUs (AMD EPYC).", "r²SCAN relaxations and responses to fields and strains, for 3 phases, in our DFT code (96 atoms): 2,142 s on 16 vCPUs (AMD EPYC).", "the phases relaxed again in PBEsol, in our DFT code, with steps from PET-MAD (96 atoms): 252 s on 8 vCPUs (AMD EPYC).", "PBEsol relaxations and responses to fields and strains, for 3 phases, in our DFT code (96 atoms): 2,336 s on 16 vCPUs (Intel Xeon).", "the phases relaxed again in LDA, in our DFT code, with steps from PET-MAD (96 atoms): 466 s on 8 vCPUs (Intel Xeon).", "LDA relaxations and responses to fields and strains, for 3 phases, in our DFT code (96 atoms): 1,385 s on 16 vCPUs (AMD EPYC).", "HSE06 relaxations and responses to fields and strains, for 3 phases, in our DFT code (96 atoms): 659 s on one H100."]}